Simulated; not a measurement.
{"material": "amorphous Nb₀.₆Sc₀.₄O₂.₁ on GaN", "family": "amorphous insulators on GaN and silicon carbide", "design": {"channel": "GaN", "host": "Nb", "guest": "Sc", "share": 0.4, "nitrogen": 0}, "what": "one cell of amorphous Nb₀.₆Sc₀.₄O₂.₁", "formula": "Nb19Sc13O67", "method": "Quenched from the melt with the learned potential PET-MAD, which also gave the vibrations, and relaxed with its cell in r²SCAN (our DFT code). The gap with vibrations is from one snapshot, so its difference from the gap at rest is noisy. A gap is at Γ. It passes over one filled level for every 20 anions, and up to as many empty ones that are spread over fewer than ten atoms. Our DFT code is version 0.2.0, and VASP is version 6.6.1, in our patched build r10. PET-MAD gives forces in two ways, as the gradient of its energy and by a quicker direct prediction, which needn't agree with it. This cell was quenched with the gradient, and the glasses in the method's own check against measurements with the direct forces. The optical permittivity is from r²SCAN in VASP.", "check_against_measurements": {"summary": "Barriers for holes were compared with 18 photoemission values from three groups, mostly of simple oxides on GaN. A change of insulator within one group's values was 0.63 eV off, against 1.03 eV for predicting no change, but among the metal oxides alone it was hardly better than predicting no change. Barriers for electrons failed the same check (1.6 eV off, no better than no change), and oxynitrides, the interface's own dipole and the other properties are unchecked.", "properties": {"barrier for holes": {"bar": "missed, with an error in a change of 0.63 eV, where 0.5 was allowed and predicting no change gives 1.03", "least_change_taken_as_resolved": "0.65 eV"}}, "failed": {"barrier for electrons": "an error in a change of 1.63 eV, against a bar of 0.50 and 1.60 for predicting no change"}}, "known_limit": "Against 12 measured cases on GaN and SiC, ten of this method's conduction edges were within about 0.8 eV, as often high as low. MgO's was about 3 eV too low, and that of an oxide of Al and Ti 1.5 eV too high. So a change in the barrier for electrons between insulators was no better than predicting none.", "caveats": ["By our own rule, a cell is partly crystallised if its cations' strongest Bragg peak is over half a perfect crystal's. Glassy ones have 0.15 to 0.4 of it, and some lie between.", "The hybrid's gaps of these glasses can miss those of real films by about 2 eV either way. Silica's is 9.9 eV against a measured 8.9 (Afanas'ev and Stesmans, 2000), and MgO's barriers on GaN are 2.3 eV for holes and 0.1 for electrons, against a measured 1.2 and 2.8 (Supardan and colleagues, 2019)."], "quench_ps": 13.8, "partly_crystallised": false, "density_g_cm3": 4.114, "optical_permittivity_zz": 4.225, "gap_ev": {"r2scan": 3.599, "hse06": 4.651, "dielectric_dependent_pbe0": 5.295, "dielectric_dependent_pbe0_with_vibrations": 4.871}, "cations": {"Nb": {"anions_around": 5.632, "median_bond_angstrom": 1.973}, "Sc": {"anions_around": 6.077, "median_bond_angstrom": 2.114}}, "largest_force_left_ev_angstrom": 0.026, "structure_from_learned_potential": {"lattice_angstrom": [[11.177, 0.0, 0.0], [0.0, 11.177, 0.0], [0.0, 0.0, 11.177]], "sites_fractional": [["Nb", 0.9825, 0.6038, 0.0853], ["Nb", 0.2723, 0.4871, 0.1532], ["Nb", 0.5406, 0.3196, 0.2342], ["Sc", 0.5293, 0.1944, 0.5345], ["Sc", 0.5772, 0.1131, 0.8359], ["O", 0.062, 0.1187, 0.373], ["O", 0.3204, 0.1001, 0.0088], ["Nb", 0.3872, 0.4528, 0.658], ["O", 0.1882, 0.0063, 0.7309], ["O", 0.3835, 0.4249, 0.8209], ["O", 0.4717, 0.5755, 0.5651], ["O", 0.6464, 0.8296, 0.5344], ["O", 0.2218, 0.2596, 0.8127], ["Nb", 0.8287, 0.0126, 0.8844], ["O", 0.9073, 0.3211, 0.6566], ["O", 0.3311, 0.8806, 0.1834], ["O", 0.4103, 0.7694, 0.9682], ["O", 0.7314, 0.1527, 0.929], ["Sc", 0.2805, 0.787, 0.3569], ["O", 0.7128, 0.2993, 0.5091], ["O", 0.1124, 0.5366, 0.2003], ["O", 0.18, 0.6493, 0.4178], ["Nb", 0.8235, 0.2417, 0.0593], ["O", 0.9482, 0.2734, 0.1768], ["Sc", 0.6169, 0.455, 0.4891], ["O", 0.2529, 0.3727, 0.5937], ["Sc", 0.8182, 0.7676, 0.5204], ["Sc", 0.4815, 0.7614, 0.5961], ["O", 0.0508, 0.5446, 0.5597], ["O", 0.5772, 0.0607, 0.4259], ["O", 0.6112, 0.9421, 0.2074], ["O", 0.9383, 0.9405, 0.2065], ["O", 0.298, 0.7807, 0.5523], ["O", 0.2034, 0.8929, 0.9768], ["O", 0.396, 0.1234, 0.7873], ["Sc", 0.2067, 0.4712, 0.8715], ["Sc", 0.0488, 0.967, 0.0557], ["O", 0.6641, 0.7229, 0.9499], ["O", 0.8366, 0.3678, 0.9635], ["O", 0.2666, 0.3669, 0.0197], ["Nb", 0.7622, 0.6719, 0.8084], ["O", 0.2222, 0.3402, 0.2456], ["O", 0.6677, 0.7373, 0.2782], ["O", 0.9627, 0.8918, 0.5341], ["Nb", 0.6027, 0.9073, 0.3851], ["Nb", 0.3526, 0.2429, 0.9317], ["Sc", 0.0163, 0.9216, 0.7089], ["O", 0.8963, 0.5166, 0.2175], ["Nb", 0.2439, 0.1574, 0.6717], ["O", 0.8869, 0.6271, 0.923], ["O", 0.3581, 0.1416, 0.5551], ["Nb", 0.8042, 0.1909, 0.5983], ["O", 0.8636, 0.1016, 0.4811], ["O", 0.4337, 0.8658, 0.7486], ["O", 0.909, 0.677, 0.3841], ["O", 0.0755, 0.4363, 0.7543], ["O", 0.5174, 0.3545, 0.6251], ["Sc", 0.3235, 0.9657, 0.86], ["Sc", 0.4474, 0.0133, 0.1274], ["O", 0.7759, 0.9263, 0.035], ["O", 0.6498, 0.14, 0.6689], ["O", 0.2623, 0.5897, 0.0075], ["O", 0.9296, 0.1061, 0.0069], ["O", 0.6571, 0.4694, 0.3018], ["O", 0.8829, 0.0643, 0.7301], ["Nb", 0.2739, 0.7605, 0.0681], ["Sc", 0.0371, 0.5484, 0.3709], ["Nb", 0.7773, 0.8614, 0.1839], ["O", 0.0371, 0.3666, 0.4186], ["O", 0.4558, 0.8315, 0.4049], ["O", 0.1239, 0.8894, 0.3566], ["O", 0.6924, 0.2669, 0.1613], ["O", 0.8393, 0.7102, 0.1432], ["O", 0.7955, 0.9022, 0.3658], ["O", 0.598, 0.7135, 0.7408], ["O", 0.0898, 0.7622, 0.6999], ["O", 0.0835, 0.7401, 0.089], ["O", 0.0995, 0.1965, 0.5973], ["Nb", 0.7654, 0.6013, 0.3024], ["Nb", 0.0611, 0.3677, 0.5867], ["Nb", 0.9828, 0.9678, 0.3821], ["O", 0.5013, 0.9784, 0.9556], ["O", 0.6784, 0.9431, 0.8245], ["O", 0.0473, 0.4918, 0.9771], ["O", 0.3087, 0.6573, 0.2128], ["O", 0.2663, 0.586, 0.7126], ["O", 0.9715, 0.9157, 0.8897], ["O", 0.7723, 0.5216, 0.7473], ["Nb", 0.1772, 0.6715, 0.5988], ["Nb", 0.5516, 0.8229, 0.8754], ["O", 0.5078, 0.3197, 0.3957], ["Nb", 0.093, 0.2291, 0.249], ["O", 0.465, 0.1793, 0.1954], ["Sc", 0.9204, 0.4582, 0.8357], ["O", 0.1284, 0.1106, 0.1443], ["O", 0.7294, 0.5962, 0.4765], ["O", 0.8447, 0.771, 0.7033], ["O", 0.5151, 0.2506, 0.9408], ["O", 0.4395, 0.4422, 0.1781]]}, "structure_after_r2scan": {"lattice_angstrom": [[11.181, -0.189, -0.025], [-0.189, 11.134, -0.216], [-0.025, -0.216, 11.102]], "sites_fractional": [["Nb", 0.9816, 0.599, 0.085], ["Nb", 0.275, 0.49, 0.159], ["Nb", 0.5416, 0.3234, 0.2353], ["Sc", 0.5282, 0.1939, 0.5305], ["Sc", 0.5763, 0.1167, 0.837], ["O", 0.0673, 0.1194, 0.3736], ["O", 0.3189, 0.098, 0.0081], ["Nb", 0.3891, 0.4538, 0.6607], ["O", 0.1897, 0.0052, 0.7299], ["O", 0.3866, 0.4333, 0.824], ["O", 0.4722, 0.5721, 0.5625], ["O", 0.6488, 0.8416, 0.5358], ["O", 0.2234, 0.262, 0.8161], ["Nb", 0.8294, 0.0175, 0.8832], ["O", 0.9059, 0.3192, 0.6588], ["O", 0.3287, 0.8843, 0.1879], ["O", 0.4109, 0.7763, 0.9714], ["O", 0.7317, 0.1543, 0.9316], ["Sc", 0.2784, 0.7888, 0.3599], ["O", 0.7111, 0.297, 0.5108], ["O", 0.1092, 0.5293, 0.1969], ["O", 0.1749, 0.6495, 0.4161], ["Nb", 0.8259, 0.2488, 0.0653], ["O", 0.9529, 0.2789, 0.1837], ["Sc", 0.6189, 0.4554, 0.495], ["O", 0.2523, 0.3638, 0.5978], ["Sc", 0.8159, 0.7721, 0.525], ["Sc", 0.4853, 0.7595, 0.5918], ["O", 0.0526, 0.5376, 0.5592], ["O", 0.5724, 0.0575, 0.4177], ["O", 0.6146, 0.9379, 0.2009], ["O", 0.9397, 0.9429, 0.2016], ["O", 0.302, 0.7803, 0.5514], ["O", 0.2023, 0.8877, 0.9755], ["O", 0.3945, 0.124, 0.7883], ["Sc", 0.2078, 0.4671, 0.8728], ["Sc", 0.0512, 0.9773, 0.0541], ["O", 0.659, 0.721, 0.9481], ["O", 0.8359, 0.3734, 0.969], ["O", 0.2631, 0.367, 0.0235], ["Nb", 0.761, 0.6682, 0.8083], ["O", 0.2285, 0.35, 0.2586], ["O", 0.6645, 0.7337, 0.2722], ["O", 0.9593, 0.8984, 0.5332], ["Nb", 0.6051, 0.9026, 0.3814], ["Nb", 0.3523, 0.2419, 0.9374], ["Sc", 0.0179, 0.9256, 0.7066], ["O", 0.8925, 0.5138, 0.218], ["Nb", 0.2449, 0.1577, 0.6717], ["O", 0.8848, 0.6257, 0.9217], ["O", 0.3552, 0.1393, 0.5523], ["Nb", 0.7996, 0.1874, 0.5969], ["O", 0.8601, 0.1021, 0.4753], ["O", 0.4349, 0.8604, 0.7482], ["O", 0.9082, 0.6733, 0.3906], ["O", 0.0754, 0.4363, 0.7525], ["O", 0.517, 0.3555, 0.6293], ["Sc", 0.3223, 0.9619, 0.8575], ["Sc", 0.4512, 0.0112, 0.1272], ["O", 0.7846, 0.9173, 0.0261], ["O", 0.6437, 0.1372, 0.6658], ["O", 0.2633, 0.5897, 0.0095], ["O", 0.9288, 0.1135, 0.01], ["O", 0.6599, 0.4657, 0.3041], ["O", 0.8786, 0.0667, 0.7274], ["Nb", 0.2729, 0.7619, 0.0681], ["Sc", 0.0329, 0.5421, 0.37], ["Nb", 0.7763, 0.8579, 0.1767], ["O", 0.0392, 0.3583, 0.4176], ["O", 0.4607, 0.8189, 0.4001], ["O", 0.1212, 0.8877, 0.3565], ["O", 0.6934, 0.2654, 0.1654], ["O", 0.8403, 0.7051, 0.1456], ["O", 0.7974, 0.8984, 0.3594], ["O", 0.5998, 0.7119, 0.7365], ["O", 0.0906, 0.7656, 0.6949], ["O", 0.0853, 0.7342, 0.0938], ["O", 0.0952, 0.1893, 0.6044], ["Nb", 0.7653, 0.6036, 0.302], ["Nb", 0.064, 0.3606, 0.5888], ["Nb", 0.9837, 0.9686, 0.379], ["O", 0.5029, 0.9841, 0.9523], ["O", 0.6773, 0.9443, 0.8216], ["O", 0.0449, 0.4897, 0.9714], ["O", 0.3102, 0.6593, 0.2158], ["O", 0.2677, 0.587, 0.7107], ["O", 0.9766, 0.9289, 0.8854], ["O", 0.7664, 0.517, 0.741], ["Nb", 0.1782, 0.6697, 0.5984], ["Nb", 0.5531, 0.8239, 0.8733], ["O", 0.5054, 0.3215, 0.3974], ["Nb", 0.0959, 0.2374, 0.2577], ["O", 0.4651, 0.1785, 0.1947], ["Sc", 0.9155, 0.4543, 0.83], ["O", 0.1304, 0.1214, 0.1441], ["O", 0.7217, 0.6059, 0.4777], ["O", 0.845, 0.7714, 0.7075], ["O", 0.5148, 0.2571, 0.945], ["O", 0.4421, 0.4417, 0.1776]]}, "run_times": ["r²SCAN and HSE06 on the channel's crystal in our DFT code (4 atoms): 11 s on 16 vCPUs (Intel Xeon).", "melt and quench of the insulator on the channel with PET-MAD, 10 runs (282 atoms): 1,311 to 2,755 s each on 16 vCPUs (AMD EPYC).", "r²SCAN relaxation of the stack in our DFT code, 10 runs (372 atoms): 383 to 1,367 s each on 16 vCPUs (AMD EPYC, Intel Xeon).", "melt, quench and vibrations of the glass with PET-MAD, on its energy's gradient, 6 runs (99 atoms): 1,687 to 1,873 s each on 4 vCPUs (Intel Xeon).", "r²SCAN relaxation of the glass in our DFT code, 6 runs (99 atoms): 183 to 858 s each on 16 vCPUs (AMD EPYC, Intel Xeon).", "levels of the glass in our DFT code, once with HSE06 and twice with dielectric-dependent PBE0, 6 runs (99 atoms): 219 to 718 s each on 16 vCPUs (AMD EPYC, Intel Xeon)."]}